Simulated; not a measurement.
{"formula": "SrLa2P", "space_group": "R-3m", "property": "plasma frequency and Fermi velocity", "method": {"name": "r²SCAN+rVV10", "program": "The DFT code and BoltzTraP2 26.3.1", "known_error": "In our tests on 28 metals, its plasma frequencies missed the measured ones by 13% in the median and were mostly too high, most of all in the magnets Fe and FeSn, at 1.7 and 2.6 times the measured."}, "notes": ["BoltzTraP2 interpolated the bands from 169 irreducible k-points. The sums over the Fermi surface are at 300 K, without spin–orbit coupling. The plasma frequency is Drude's, unscreened. All electrons are taken to have one mean free path λ, which isn't calculated. Correlations that make electrons heavier are left out.", "These are the figures of the magnetic order that is given, and can change much with that order."], "caution": "The crystal's structure or ground state is in some doubt; see the notes after the results.", "values": {"plasma_frequency_eV": 1.86, "rms_fermi_velocity_1e5_m_per_s": 2.06, "resistivity_times_mean_free_path_1e-16_ohm_m2": 31.7, "lowest_plasma_frequency_eV": 1.16, "highest_plasma_frequency_eV": 2.13, "resistivity_times_mean_free_path_along_best_axis_1e-16_ohm_m2": 25.2, "resistivity_times_mean_free_path_along_worst_axis_1e-16_ohm_m2": 65.5}, "structure": {"cell": {"a": 4.168, "c": 31.509}, "sites": [["Sr", "3a", 0, 0, 0], ["La", "6c", 0, 0, 0.2192], ["P", "3b", 0, 0, 0.5]], "relaxed_in": "r²SCAN+rVV10", "starting_structure": "a calculated one from the Alexandria database"}, "ground_state": {"method": "r²SCAN+rVV10", "program": "dft", "energy_above_hull_meV_per_atom": 70, "magnetic_order": "antiferromagnetic"}, "notes_on_the_results": {"notes": ["The plasma frequency is 2.13 eV in the ab plane and 1.16 along c, with a root mean square of 1.86. On their own k-mesh, these sums have 1.23 states per eV and atom at the Fermi level.", "The resistivity times λ is 25.2 × 10⁻¹⁶ Ω m² in the ab plane and 65.5 along c, with a harmonic mean of 31.7.", "The remaining notes are on the crystal's structure and ground state.", "Only some starts reach its moments, and DFT often gives such a metal moments that the real one lacks, so this one's may not be real."]}, "run_times": {"this_property": ["r²SCAN+rVV10 single point with band energies, 3 runs (4 atoms, 1,728 k-points, spin-polarised): from 36 s (bands at 66 k-points) to 74 s (bands at 320 k-points) on 16 vCPUs (Intel Xeon), summing to 2.8 min.", "BoltzTraP2, band interpolation and Boltzmann transport, 2 runs (4 atoms, 8 bands): 3 s (169 irreducible k-points) and 4 s (66 irreducible k-points) on 4 vCPUs (AMD EPYC).", "Together these used 46 vCPU-minutes."]}}